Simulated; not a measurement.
{"title": "Selective deposition: a molecule's loss from a full layer of SiMe₂(nBu)(NMe₂) [butyl(dimethylamino)dimethylsilane] on bare Mo(110), by heat", "notation": "A star marks what is bound to the surface. Where an atom or a bond is called the face's, it may be the layer's.", "scope": "Only a few sorts of loss were searched, and “the by-product” is whatever leaves the layer. The molecule's going back as it came isn't among them. What a scission leaves on the metal wasn't followed further.", "series": [{"series": "Selective deposition: a molecule's loss from a layer of SiMe₂(nBu)(NMe₂) [butyl(dimethylamino)dimethylsilane] on each surface, by heat", "what_changes": "the surface"}, {"series": "Selective deposition: a molecule's loss from a layer of each inhibitor on bare Mo(110), by heat", "what_changes": "the inhibitor"}], "method": {"slab": "The slab was cut from the bulk crystal, with 4 atomic layers. The lowest 2 are held at the bulk's places. Its pattern was then repeated in a wider cell. It carries a layer of SiC₈H₂₀N from SiMe₂(nBu)(NMe₂), held by C–Mo and N–Mo bonds (SiMe₂(nBu)(NMe₂) → SiC₈H₂₀N* + ½ H₂), with 3 in the cell, or 2.0 per nm². Learned potentials proposed that packing, and it's full by our own criterion. For each sort of loss up to three molecules were tried, from the half that the potential finds better held (or the nearest pairs, for a disulfide), and the easiest is given. A weaker one may go sooner, and the last ones later. For this record DFT relaxed all but the 44 held atoms of the slab's 178 (Mo₈₈Si₃C₂₄H₆₀N₃), in a periodic cell of 12.96 by 13.34 Å at 117° (1.54 nm²) that is 30 Å high.", "dft": "Plane-wave PAW DFT, with a cutoff of 510 eV (around which the plane waves fade out), a 2×2 mesh of k-points shifted from Γ by 0.5 and 0.5 of a step, Gaussian smearing of 0.2 eV and a dipole correction. Structures were converged on r²SCAN+rVV10's own forces, to 0.03 eV/Å unless a doubt says otherwise, by our optimiser, in which a learned potential only chooses the next point. Each energy is then a single point with a search for lower electronic states, magnetic ones included. The values in optB88-vdW, rev-vdW-DF2 and RPBE are such single points on r²SCAN+rVV10's structures, and not those methods' own minima or saddles. RPBE has no dispersion term, so can put a state that dispersion binds, as it does a large adsorbed molecule, far too high.", "search_for_reactions": "The sorts of reaction were chosen by rule, from the molecule's groups and the face's sites. Each was searched with the potential PET-MAD (PET-MAD-S 1.6, learned from r²SCAN without spin), with D3(BJ) added, from many conformers at a few sites of each kind, by climbing from half-made bonds and by driving them. DFT followed the likeliest paths of the likeliest sorts, going by their tops and by how firmly their products are held. A product is its own path's, and a lower one may lie at another site. A saddle has a negative curvature in DFT, and was followed down on both sides. No barrier was searched for between the layer and a path's own start. A lower path, or another reaction altogether, may exist.", "warnings": "The optimiser's points go through the program's interface for dynamics, which can warn of a trajectory's energy whenever the search jumps to an unrelated structure. A real change of electronic state at a given structure shows against its single point, and is then listed as a doubt.", "states": "All of these are r²SCAN+rVV10's, unless a key names another method. An atom's number is its place in the cell, and a bonded neighbour is any atom within about 1.3 times the sum of the covalent radii, which at a saddle can be a mere contact. Energies count from the surface before the step, with any arriving gas far away. An imaginary wavenumber is from DFT's curvature along a direction that the optimiser's model gave, so its size is a lower limit. The dipole is the whole cell's, and is positive where its positive end is on top. Positions are those of the molecule and the atoms that hold it, with the vacuum along +z."}, "known_errors": ["This method's transition states missed our check against measurements: r²SCAN+rVV10 put 18 of 19, mostly of small molecules on silicon and metals, lower against the gas than experiments do, and was off by 0.38 eV on average (76% of their mean size, or 3.7 decades in a rate at 250 °C), and rev-vdW-DF2 by 0.30 eV (59%). A second check judged r²SCAN+rVV10's mean errors by pass marks that we fixed beforehand. Its measurements are mostly of small molecules, and its desorptions mostly of weakly bound ones, near 200 K. The 55 free-energy barriers to desorption from metals were 22% off, mostly too high, which passes, but is no better than guessing one value for all (rev-vdW-DF2 was 30% off, mostly too low, and misses). Without Au and Ag r²SCAN+rVV10's error is 32%, which would miss. The 31 on bare oxides and graphite were 18% off, which passes (rev-vdW-DF2 was 29% off, and misses). The 20 prefactors of desorption were 1.5 decades off, mostly too high, which only just passes, but is no better than guessing one value for all. The 16 free-energy barriers to a first reaction on metals were 26% off, mostly too low, which misses (rev-vdW-DF2 was 26% off, mostly too low, and misses). The 14 free-energy barriers to a layer's decomposition on metals were 51% off, mostly too high, which misses, and is no better than guessing one value for all (rev-vdW-DF2 was 50% off, and misses). The worst was four times too high, in a perfect layer that left its fragments no free site, and 3 more layers gave no value. The 10 chances that a precursor reacts at a collision were 4.2 decades off, too high in 8, which misses, and is no better than guessing one value for all (rev-vdW-DF2 was 4.0 decades off, too high in 8, and misses). About half of those references are our estimates from the dose that saturates a face, whereas the calculation is for its best site. The 12 chances that H₂ or CH₄ reacts at a collision with a metal were 1.6 decades off, too high in 12, which passes (rev-vdW-DF2 was 1.0 decades off, too high in 10, and passes). The 43 full layers' densities were 27% off, which misses. On metals the outcome was right for 42 of 43 molecules that react on heating, and 18 of 27 that leave whole, which misses. Another 5 of its slowest cases hadn't ended. No rate was checked for a precursor of Mo, Ru or Hf, on a native oxide, or for any precursor on a layer.", "Outside the rates, energies are electronic ones, extrapolated to no smearing, with no zero-point, thermal or entropy terms and no spin–orbit coupling. They hold for this slab and coverage, and the slab's size wasn't varied for this case.", "The layer is one small, perfect patch, and its neighbours' rearranging adds noise to every energy. A molecule beside a gap, a step or an earlier loss may go much sooner. One that has made further bonds to the face or to its neighbours, which this layer leaves out, may go much later.", "These are calculated steps on ideal slabs, and no forecast of whether or where a film grows, even where the methods agree. A rule that we built on such steps called 22 of 50 published cases of selective deposition rightly (44%), where always saying “no selectivity” gets 25."], "doubts": ["Only the scission of one of each molecule's Si–C bonds was searched. Its other bonds may part far sooner.", "Some of these results are doubtful; see the notes after them."], "reactions": [{"sort": "Si–C scission", "equation": "C₈H₂₀NSi* → CH₂* + C₇H₁₈NSi*", "reacting_bonds": {"where_the_path's_search_began": "with the Si brought to a Mo atom bonded to one C and ten Mo, for the first molecule that was tried", "bonds_to_break": ["Si89–C94"], "pairs_that_the_search_drew_together": ["Si89–Mo77"], "bonds_free_to_break_or_stay": ["N111–Mo73"]}, "outcome": "One saddle was found on the path.", "doubts": ["Some of these results are doubtful; see the notes after them."], "values": [{"quantity": "energy of the highest saddle, from the surface before it", "eV": {"r²SCAN+rVV10": 0.26, "optB88-vdW": 0.36, "rev-vdW-DF2": 0.26, "RPBE": 0.53}, "agreement": "The slab's 3 methods with dispersion agree on the sign, and span 0.10 eV, or 38% of r²SCAN+rVV10's value. RPBE, without dispersion, has the same sign as r²SCAN+rVV10."}, {"quantity": "reaction energy with all the products on the surface, from the surface before it", "eV": {"r²SCAN+rVV10": -0.3, "optB88-vdW": -0.12, "rev-vdW-DF2": -0.22, "RPBE": 0.2}, "agreement": "The slab's 3 methods with dispersion agree on the sign, and span 0.18 eV, or 60% of r²SCAN+rVV10's value. RPBE, without dispersion, has the opposite sign to r²SCAN+rVV10."}], "states": [{"state": "the path's start", "is": "a minimum", "energy_eV": 0.0, "lengths_Å": {"Si89–C94": 1.86, "Si89–Mo77": 3.35, "N111–Mo73": 2.44}}, {"state": "the saddle", "is": "a saddle", "energy_eV": 0.26, "lengths_Å": {"Si89–C94": 1.99, "Si89–Mo77": 2.97, "N111–Mo73": 2.3}, "imaginary_wavenumber_per_cm": 72, "bonded_neighbours_Å": {"Mo73": "N111 2.30, 10 Mo at 2.73 to 3.19", "Mo77": "C94 2.21, 10 Mo at 2.69 to 3.15, Si89 2.97", "Si89": "N111 1.87, C100 1.90, C90 1.90, C94 1.99, Mo77 2.97, Mo78 3.14", "C94": "H96 1.10, H95 1.17, Si89 1.99, Mo77 2.21, Mo82 2.35, Mo78 2.38", "N111": "C110 1.47, C112 1.47, Si89 1.87, Mo73 2.30"}, "bader_charges_e": {"Mo73": 0.19, "Mo77": 0.21, "Si89": 2.66, "C94": -1.26, "N111": -1.45}, "work_function_eV": 2.89, "dipole_e_Å": 1.68}, {"state": "the path's end", "is": "a minimum", "energy_eV": -0.3, "lengths_Å": {"Si89–C94": 2.77, "Si89–Mo77": 3.14, "N111–Mo73": 2.29}, "bonded_neighbours_Å": {"Mo73": "N111 2.29, 10 Mo at 2.67 to 3.20, Si89 2.78", "Mo77": "10 Mo at 2.66 to 3.18, Si89 3.14", "Si89": "N111 1.85, C90 1.91, C100 1.92, Mo78 2.60, Mo73 2.78, Mo77 3.14", "C94": "H96 1.09, H95 1.16, Mo82 2.12, Mo78 2.24, Mo83 2.31", "N111": "C112 1.47, C110 1.47, Si89 1.85, Mo73 2.29"}, "bader_charges_e": {"Mo73": 0.22, "Mo77": 0.08, "Si89": 1.91, "C94": -0.87, "N111": -1.44}, "work_function_eV": 2.85, "dipole_e_Å": 1.71, "other_bonds_since_the_reactants": "Mo73–Si89, Mo78–Si89, Mo82–C94, Mo83–C94 and Mo83–H95 formed, and Mo77–C94 parted"}], "positions_Å": {"the saddle": "Mo73 1.13 8.11 12.75; Mo77 -1.13 10.26 12.67; Mo78 -1.56 7.53 12.62; Mo82 -3.81 9.69 12.63; Si89 -0.50 8.90 15.23; C90 -1.19 7.63 16.47; C94 -2.20 9.14 14.25; H95 -2.53 8.02 14.30; H96 -2.89 9.56 15.01; C100 -0.27 10.44 16.32; C110 2.30 9.12 15.55; N111 1.25 8.23 15.04; C112 1.49 6.90 15.63", "the path's end": "Mo73 1.17 8.09 12.76; Mo77 -1.11 10.30 12.64; Mo78 -1.45 7.60 12.75; Mo82 -3.83 9.69 12.62; Mo83 -4.25 7.00 12.71; Si89 -0.43 8.36 15.01; C90 -1.07 7.22 16.39; C94 -3.04 8.39 14.11; H95 -3.00 7.26 14.32; H96 -3.10 8.85 15.10; C100 -0.53 10.06 15.90; C110 2.31 9.06 15.63; N111 1.40 8.07 15.04; C112 1.77 6.76 15.57"}, "notes_on_the_results": {"doubts": ["Its top has no imaginary vibration among the atoms that were moved, so it's very flat, or needs more of the face to move."]}}], "rates": {"about": "Rates are by transition-state theory, from each named method's energies on r²SCAN+rVV10's structures, with a value for each temperature. The spread is the range of the methods' logarithms. rev-vdW-DF2 and optB88-vdW are close kin, so their agreement shows little. Gases are ideal, with their translation, rigid rotation, symmetry number and spin. Estimated vibrations come from a rule of ours, which turns a gas's rigid motions into soft vibrations and is fitted to calculated ones, so their prefactors are only typical ones. On 919 calculated states, most of them outside that fit, it misses the free energy's thermal part by 12% on average (about 13-fold in a rate at 280 °C), and by far more with bulky ligands, so it's shifted to match a like calculated state where there is one. “At once” marks a constant over kT/h, about 10¹³ s⁻¹, where this theory fails and no spread is given. A reaction's rate is how fast an unreacted site is converted for good, if that were its only reaction. A product can fall back until its by-product leaves, or until a further step uses it up, which is assumed to take a second. Only the time that a site spends unreacted is counted, so a rate can exceed that step's. Tunnelling, other conformers and a weakly bound molecule's free gliding are left out, so the spread isn't the whole error. These are single steps on an ideal face, and not rates of growth.", "celsius": [150, 250, 350, 450], "reactions": [{"equation": "C₈H₂₀NSi* → CH₂* + C₇H₁₈NSi*", "note": "By r²SCAN+rVV10 at 150 °C its product mostly falls back, so its rate rests on the assumed further step, and would be higher if that is quicker, as when its parts move apart on the metal or one of them desorbs.", "vibrations": "estimated", "over_its_transition_state": {"log10_prefactor_per_second_at_250_C": 13.5, "arrhenius_activation_energy_eV_at_250_C": {"r²SCAN+rVV10": 0.31, "rev-vdW-DF2": 0.3, "optB88-vdW": 0.41}, "log10_rate_constant_per_second": {"r²SCAN+rVV10": [9.8, 10.5, 11.0, 11.3], "rev-vdW-DF2": [9.9, 10.5, 11.0, 11.4], "optB88-vdW": [8.6, 9.5, 10.2, 10.6], "spread": [1.3, 1.0, 0.8, 0.8]}}, "log10_reverse_rate_constant_per_second": {"r²SCAN+rVV10": [6.3, 7.6, 8.6, 9.3], "rev-vdW-DF2": [7.2, 8.4, 9.2, 9.8], "optB88-vdW": [7.2, 8.4, 9.2, 9.8], "spread": [0.9, 0.8, 0.6, 0.5]}, "log10_rate_of_first_reaching_its_product_per_site_per_second": {"r²SCAN+rVV10": [9.8, 10.5, 11.0, 11.3], "rev-vdW-DF2": [9.9, 10.5, 11.0, 11.4], "optB88-vdW": [8.6, 9.5, 10.2, 10.6], "spread": [1.3, 1.0, 0.8, 0.8]}, "log10_rate_per_site_per_second": {"r²SCAN+rVV10": [3.6, 2.9, 2.4, 2.1], "rev-vdW-DF2": [2.7, 2.1, 1.8, 1.6], "optB88-vdW": [1.4, 1.2, 1.0, 0.8], "spread": [2.2, 1.7, 1.4, 1.3]}}]}, "notes_on_the_results": {"doubts": ["In C₈H₂₀NSi* → CH₂* + C₇H₁₈NSi* nothing was followed to the gas. Its products lie where the path ended, which may be far above their lowest places. So the molecule may decompose nearly as fast as it crosses that top."]}, "run_times": ["r²SCAN+rVV10 relaxation, with the learned potential PET-MAD choosing the steps, 2 runs (178 atoms): 377 to 600 s each on 16 vCPUs (AMD EPYC).", "r²SCAN+rVV10 single point, with a search for lower electronic states, 5 runs (178 atoms): 1,476 to 4,319 s each on 16 vCPUs (AMD EPYC, Intel Xeon).", "search for the step's paths with the learned potential PET-MAD and D3(BJ) (178 atoms): 2,387 s on 32 vCPUs (Intel Xeon).", "r²SCAN+rVV10 search for saddles and their ends in the DFT code, with the learned potential PET-MAD choosing the steps (178 atoms): 5,320 s on 16 vCPUs (Intel Xeon).", "rev-vdW-DF2 single point, with a search for lower electronic states (178 atoms): 653 s on 16 vCPUs (Intel Xeon).", "optB88-vdW single point, with a search for lower electronic states (178 atoms): 883 s on 16 vCPUs (Intel Xeon).", "RPBE single point, with a search for lower electronic states (178 atoms): 727 s on 16 vCPUs (AMD EPYC).", "rev-vdW-DF2 single points on 2 structures in the DFT code, with a search for lower electronic states (178 atoms): 1,499 s on 16 vCPUs (AMD EPYC).", "optB88-vdW single points on 2 structures in the DFT code, with a search for lower electronic states (178 atoms): 1,640 s on 16 vCPUs (Intel Xeon).", "RPBE single points on 2 structures in the DFT code, with a search for lower electronic states (178 atoms): 1,443 s on 16 vCPUs (Intel Xeon).", "r²SCAN+rVV10 force constants by finite differences in the DFT code, 4 runs (178 atoms): 1,158 to 8,403 s each on 16 vCPUs (Intel Xeon)."]}